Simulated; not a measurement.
{"formula": "V4AlC3", "space_group": "P6_3/mmc", "property": "phonon-limited electrical resistivity", "method": {"name": "Harmonic phonons and their coupling to the electrons by linear response in r²SCAN, without spin–orbit coupling, and then the Boltzmann equation, whose result our own script scales to the converged plasma energy", "program": "dft", "known_error": "In our tests it gave 0.35 to 1.6 times the measured resistivities of 37 compounds, and typically 0.85 times."}, "notes": ["The mesh of phonons stands for a supercell 12 Å wide. The electrons' smearing of 0.4 eV, with which the phonons were calculated, can hide a weak charge-density wave. For the sums over the Fermi surface, the phonons and their coupling were interpolated onto a much denser mesh.", "The resistivity that is given without an axis is the inverse of the conductivity's mean over directions, the mean free path is a mean too, and the plasma energy a root mean square.", "In our tests on 20 superconductors, λ in r²SCAN was typically 1.5 times the value inferred from experiment."], "caution": "Some of these results are doubtful; see the notes after them.", "structure": {"cell": {"a": 2.907, "c": 22.715}, "sites": [["V", "4e", 0, 0, 0.1545], ["V", "4f", "1/3", "2/3", 0.0543], ["Al", "2c", "1/3", "2/3", 0.25], ["C", "2a", 0, 0, 0], ["C", "4f", "1/3", "2/3", 0.6078]], "relaxed_in": "r²SCAN", "starting_structure": "a calculated one from the Materials Project"}, "values": {"resistivity_300K_microohm_cm": 37, "resistivity_by_axis_300K_microohm_cm": {"a": 28, "c": 100}, "resistivity_rise_300K_percent_per_K": 0.46, "resistivity_77K_microohm_cm": 2.0, "resistivity_of_8nm_wire_along_best_of_three_axes_300K_microohm_cm": 45, "current_weighted_mean_free_path_300K_nm": 6.3, "drude_lifetime_300K_fs": 21, "electronic_thermal_conductivity_by_wiedemann_franz_300K_W_per_m_K": 20, "plasma_energy_eV": 2.5, "plasma_energy_by_axis_eV": {"a": 2.9, "c": 1.5}, "root_mean_square_fermi_speed_1e6_m_per_s": 0.26, "states_of_both_spins_at_fermi_level_per_eV_per_atom": 0.38, "electron_phonon_coupling_lambda": 0.23, "transport_electron_phonon_coupling": 0.25, "phonon_energy_below_which_half_of_the_transport_coupling_lies_meV": 34, "phonon_energy_below_which_half_of_the_resistivity_at_77K_lies_meV": 29}, "ground_state": {"method": "r²SCAN", "program": "dft", "energy_above_hull_meV_per_atom": 13, "magnetic_order": "none"}, "notes_on_the_results": {"notes": ["In μΩ cm, the resistivity is 1207 times the transport coupling, λ_tr, over the square of the plasma energy in eV, times 0.80 for how fully 300 K excites the phonons, and times 0.99 for the rest: the current favours the states that scatter least, and the bands change within kT of the Fermi level. The rise with temperature and the value at 77 K are by Ziman's formula, which at 77 K lay 10 to 80% above the full Boltzmann equation in our tests.", "The wire is a square one along a, the best of three directions at right angles, whose walls scatter every electron diffusely. Wires in other directions may differ: in our two tests on cubic metals, they gave up to 7% more in NiAl, and about twice as much in ReO₃.", "The mean free path isn't scaled to the converged plasma energy, and its convergence with the mesh for the Fermi surface wasn't checked. With an eighth of the points on the mesh for the Fermi surface, the resistivity comes out within 1%, and the wire's differs by under 1%. The full mesh's density of states is within 3% of the converged one. The phonons' own mesh wasn't refined. At q = (0, 0, 0.5) and q = (0.5, 0, 0.5) in the reciprocal axes of the cell that is given, where a distortion would double the primitive cell, the phonons are merely interpolated, so an instability there could be missed."]}, "run_times": {"this_property": ["r²SCAN single point, 2 runs (16 atoms): 4 s (64 k-points) and 11 s (867 k-points) on 4 vCPUs.", "r²SCAN relaxation (16 atoms, 338 k-points, 5 steps): 29 s on 4 vCPUs (Intel Xeon).", "r²SCAN DFPT electron–phonon coupling with its ground state, Boltzmann resistivity and Eliashberg equations (16 atoms, 432 k-points, 16-point q-mesh, 8,192-point fine k- and q-mesh): 48 min on 60 vCPUs (Intel Xeon).", "Together these used 48 vCPU-hours."]}}